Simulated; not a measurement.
{"formula": "MnRhPtCu", "space_group": "Pmmm", "property": "orbital make-up of the electronic states", "method": {"name": "r²SCAN, with Löwdin's projections of the states", "program": "our DFT code", "known_error": "In our tests on 61 crystals, our DFT code and VASP agreed within 0.05 eV on a centre and 1 point on a share nine times in ten, but another choice of orbitals often changes a share by 10 to 60% of itself, and typically moves a centre by 0.1 eV, or by 0.3 for an early metal's d and 0.7 for a metal's p."}, "notes": ["Our DFT code projects the states on free atoms' orbitals, made orthogonal by Löwdin's method, and our own script averages over energy, so counts and shares are approximate.", "A shell's centre is the mean energy of the middle 80% of its filled states, over all its element's atoms, and its marks are the means around their 10% and 90% points. Its count includes its share of the bonds, so a formally empty shell has one too.", "Energies are from the Fermi level, and states are counted down to −12 eV. A shell may have gaps between its marks, so its centre is a mean and needn't be a level. Weight in a distant band can pull a mark far out, and the centre too.", "Densities of states are of both spins, and are converged to about 5%, except beside narrow peaks and in dips. Those at the Fermi level are averaged over about 0.1 eV, so beside a steep edge they take in its tail.", "The rest of the states lies in shells that aren't named, such as most elements' outer s, or in no orbital, as between the atoms. Most metals' empty p shells aren't projected on, so their neighbours' counts and shares take in part of that weight.", "These states are calculated without spin–orbit coupling, which would split Pt 5d.", "The remaining notes are on the crystal's structure and ground state.", "r²SCAN can give a metal moments that are too large, or that the real one lacks, and can choose the wrong order."], "structure": {"cell": {"a": 3.596, "b": 3.851, "c": 3.945}, "sites": [["Mn", "1a", 0, 0, 0], ["Rh", "1f", 0.5, 0.5, 0], ["Pt", "1d", 0.5, 0, 0.5], ["Cu", "1g", 0, 0.5, 0.5]], "relaxed_in": "r²SCAN", "starting_structure": "a calculated one from the Alexandria database"}, "values": {"filled_shells": {"Mn 3d": {"electrons_per_atom": 5.5, "centre_eV": -2.89, "lower_mark_eV": -5.0, "upper_mark_eV": -0.9}, "Rh 4d": {"electrons_per_atom": 8.5, "centre_eV": -2.27, "lower_mark_eV": -4.9, "upper_mark_eV": -0.4}, "Pt 5d": {"electrons_per_atom": 9.1, "centre_eV": -3.35, "lower_mark_eV": -5.2, "upper_mark_eV": -0.8}, "Cu 3d": {"electrons_per_atom": 9.7, "centre_eV": -2.54, "lower_mark_eV": -4.3, "upper_mark_eV": -1.1}}, "states_at_the_fermi_level_per_eV_per_atom": 0.68, "mean_states_per_eV_per_atom_in_ranges_from_the_fermi_level": {"−1.5 to 0 eV": 1.35, "−0.3 to 0 eV": 1.13, "0 to 0.3 eV": 0.46, "0 to 1.5 eV": 0.35}, "shares_at_the_fermi_level_percent": {"Rh 4d": 44, "Pt 5d": 20, "Cu 3d": 14, "Mn 3d": 9, "the rest": 13}, "states_at_the_fermi_level_per_eV_per_atom_of_its_element": {"Mn 3d": 0.23, "Rh 4d": 1.21, "Pt 5d": 0.55, "Cu 3d": 0.37}}, "ground_state": {"method": "r²SCAN", "program": "our DFT code", "energy_above_hull_meV_per_atom": 55, "magnetic_order": "antiferromagnetic"}, "notes_on_the_results": {"notes": ["Within 1.5 eV of the Fermi level the density of states, per eV and atom and averaged over about 0.1 eV, is highest (1.58) at −0.95 eV. Within 1.5 eV of the Fermi level it is lowest (0.21) at +1.40 eV."]}, "run_times": {"this_property": ["Our DFT code, r²SCAN single point with density of states (8 atoms, 441 k-points, 2,873-point k-mesh for the density of states, spin-polarised): 31 s on 16 vCPUs (AMD EPYC)."]}}